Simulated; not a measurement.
{"formula": "CrOCl", "space_group": "Pmmn", "property": "the elastic constants, and the bulk, shear and Young's moduli", "method": {"name": "small strains, starting from the crystal as relaxed in BLYP", "program": "our DFT code", "run_in": "BLYP", "as_run": ["Our DFT code strained the relaxed crystal, in BLYP."], "by_quantity": ["elastic constant C₁₁, elastic constant C₁₂, elastic constant C₁₃, elastic constant C₃₃, elastic constant C₄₄, elastic constant C₆₆: BLYP; from a calculation that gave no moduli"], "in_general": "The cell is strained slightly along each independent direction, its atoms are relaxed, and the elastic constants are read from the stresses, in the ground state's own method and magnetic order. The moduli are Hill's means for a dense polycrystal at 0 K. They say how a perfect crystal gives at first, and nothing of when it yields or breaks. Our DFT code, VASP or ABINIT gives the forces and stresses, and our own scripts fit the constants to them. Outside our DFT code they also relax the atoms, and they correct VASP's stress for its cutoff."}, "notes": ["Our DFT code strained the relaxed crystal, in BLYP."], "caution": "Some of these results are doubtful; see the notes after them.", "structure": {"origin_choice": 2, "cell": {"a": 3.252, "b": 3.919, "c": 13.668}, "sites": [["Cr", "2a", 0.25, 0.25, 0.063], ["O", "2b", 0.25, 0.75, 0.0299], ["Cl", "2b", 0.25, 0.75, 0.8114]], "relaxed_in": "BLYP", "starting_structure": "a calculated one from the Materials Project"}, "values": {"bulk_modulus_in_GPa": null, "shear_modulus_in_GPa": null, "Young's_modulus_in_GPa": null}, "notes_on_the_results": {"notes": ["Elastic constants in GPa (atoms relaxed under strains of about 1%, x along a and y in the plane of a and b, averaged over magnetic domains): C₁₁ = 86.4, C₁₂ = 16.3, C₁₃ = 0.0, C₂₂ = 118, C₂₃ = 0.0, C₃₃ = 0.0, C₄₄ = 0.0, C₅₅ = 0.0, C₆₆ = 29.0.", "No moduli are given, since the strain ε₃ costs too little to tell whether the crystal is mechanically stable."], "on_the_method": {"caveats": ["Its layers, chains or molecules are all but unbound in this functional, so its volume probably depends on where the relaxation stopped."]}}, "run_times": {"this_calculation": ["Our DFT code, BLYP relaxation in a fixed cell for the elastic constants, 9 runs (24 atoms, 36 k-points, spin-polarised): from 10 s (1 step) to 41 s (6 steps) on 16 vCPUs, summing to 3.8 min."]}}